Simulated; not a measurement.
{"formula": "SrCaAgSb", "space_group": "F-43m", "property": "band gap", "method": {"name": "HSE06, without phonons or spin–orbit coupling, but for the values that name the coupling", "program": "dft", "known_error": "In our tests on 80 compounds of Cu or Ag, HSE06 missed the measured gap by 0.35 eV on average, and was usually too narrow."}, "notes": ["HSE06's band edges were sought on its k-mesh, at points where the ground state's bands lie at or near their edges, and where its own levels pointed to a narrower gap. So a place that symmetry doesn't fix is usually taken from those bands, and is only rough.", "The change that spin–orbit coupling makes to the gap is from HSE06 made self-consistent with it.", "Coordinates of k are in the reciprocal axes of the conventional cell."], "values": {"band_gap_eV": 0.19, "gap_type": "indirect", "valence_top_at": "L", "conduction_bottom_at": "near k = (0.37, 0.01, 0)", "least_direct_gap_eV": 0.24, "least_direct_gap_at": "L", "band_gap_with_spin_orbit_eV": 0.16, "gap_type_with_spin_orbit": "indirect, but nearly direct", "least_direct_gap_with_spin_orbit_eV": 0.19}, "structure": {"cell": {"a": 7.694}, "sites": [["Sr", "4a", 0, 0, 0], ["Ca", "4b", 0.5, 0.5, 0.5], ["Ag", "4c", 0.25, 0.25, 0.25], ["Sb", "4d", 0.75, 0.75, 0.75]], "relaxed_in": "r²SCAN+rVV10", "starting_structure": "a calculated one from the Alexandria database"}, "ground_state": {"method": "r²SCAN+rVV10", "program": "dft", "energy_above_hull_meV_per_atom": 113, "band_gap_eV": 0.14, "band_gap_with_spin_orbit_eV": 0.13, "magnetic_order": "none"}, "notes_on_the_results": {"notes": ["The coupling changes the ground state's gap by at most a third, and on average narrows its direct gaps by under a third of the least one, so the bands are taken not to be inverted by it."]}, "run_times": {"this_property": ["HSE06 single point with band energies, 3 runs (4 atoms, 5×5×5 k-mesh): from 18 s to 22 s (both of those: bands at 3 k-points) on 16 vCPUs (AMD EPYC), summing to 60 s.", "HSE06+SOC single point with band energies, 5 runs (4 atoms, 5×5×5 k-mesh): from 1.8 min (bands at 3 k-points) to 2.8 min (bands at 15 k-points) on 16 vCPUs (AMD EPYC), summing to 12 min.", "Together these used 3.6 vCPU-hours."]}}